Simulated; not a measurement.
{"formula": "Cu6Zn3Sn3Se4S8", "space_group": "Cm", "property": "elastic stiffness", "method": {"name": "r²SCAN, from the stresses under strains of about 1% with the atoms relaxed, at 0 K", "program": "dft", "known_error": "In our tests of r²SCAN on semiconductors and insulators without moments, the bulk modulus was typically 6% from the measured one (167 crystals), and the shear modulus 4%, mostly too high (57)."}, "notes": ["The constants are the independent ones, in Voigt's notation, with x along a and y in the plane of a and b.", "The first three moduli are a polycrystal's, as Hill's means of Reuss's and Voigt's bounds, and they give the sound speeds and the Debye temperature. The hydrostatic bulk modulus is a single crystal's, in the limit of zero pressure. The minimum conductivity is Cahill's estimate of what vibrations alone would carry in the same solid fully disordered, at high temperature, and isn't the crystal's.", "An elastically stable crystal can still have unstable vibrations.", "The values leave out spin–orbit coupling.", "The remaining notes are on the crystal's structure and ground state.", "r²SCAN puts Cu's and Ag's filled d levels too high, so such a compound's gap is typically 0.6 to 1.1 eV too narrow, and can close."], "caution": "The crystal's structure or ground state is in some doubt; see the notes after the results.", "values": {"bulk_modulus_GPa": 72.6, "shear_modulus_GPa": 29.9, "young_modulus_GPa": 79.0, "poisson_ratio": 0.32, "elastically_stable": true, "elastic_constants_GPa": {"C11": 128, "C12": 35.2, "C13": 59.6, "C22": 118, "C23": 60.0, "C33": 97.9, "C44": 41.4, "C55": 40.5, "C66": 17.2, "C15": 0.0, "C25": 0.0, "C35": -0.2, "C46": 0.0}, "density_g_per_cm3": 5.0, "hydrostatic_bulk_modulus_GPa": 72.6, "bulk_modulus_bounds_GPa": [72.6, 72.6], "shear_modulus_bounds_GPa": [27.5, 32.4], "universal_anisotropy_index": 0.91, "bulk_over_shear_modulus": 2.42, "young_moduli_along_x_y_z_GPa": [91.5, 81.5, 52.6], "linear_compressibilities_along_x_y_z_per_TPa": [4.34, 4.82, 4.62], "longitudinal_sound_speed_km_per_s": 4.75, "transverse_sound_speed_km_per_s": 2.45, "mean_sound_speed_km_per_s": 2.74, "debye_temperature_K": 296, "minimum_lattice_thermal_conductivity_W_per_m_K": 0.71}, "structure": {"cell": {"a": 7.799, "b": 7.742, "c": 17.033, "beta": 103.3}, "sites": [["Cu", "4b", 0, 0.2345, 0], ["Cu", "4b", 0.1628, 0.2498, 0.3289], ["Cu", "4b", 0.3354, 0.2361, 0.6698], ["Zn", "2a", 0.1785, 0, 0.8422], ["Zn", "2a", 0.507, 0, 0.5133], ["Zn", "2a", 0.8412, 0, 0.1723], ["Sn", "2a", 0.0023, 0, 0.5086], ["Sn", "2a", 0.3323, 0, 0.1702], ["Sn", "2a", 0.6662, 0, 0.8401], ["Se", "2a", 0.2189, 0, 0.4168], ["Se", "2a", 0.5495, 0, 0.0791], ["Se", "2a", 0.695, 0, 0.4161], ["Se", "2a", 0.8852, 0, 0.7499], ["S", "2a", 0.0335, 0, 0.084], ["S", "2a", 0.3686, 0, 0.7529], ["S", "4b", 0.0493, 0.2551, 0.5973], ["S", "4b", 0.2141, 0.2437, 0.9275], ["S", "4b", 0.3772, 0.2565, 0.2578]], "relaxed_in": "r²SCAN", "starting_structure": "a calculated one from the Materials Project"}, "ground_state": {"method": "r²SCAN", "program": "dft", "energy_above_hull_meV_per_atom": 18, "magnetic_order": "none"}, "notes_on_the_results": {"notes": ["The remaining notes are on the crystal's structure and ground state.", "The ground state's band edges weren't searched for again with spin–orbit coupling, so its gap with that may be too wide."]}, "run_times": {"this_property": ["r²SCAN relaxation in a fixed cell for the elastic constants, 8 runs (24 atoms, 9×9×9 k-mesh): from 14 min (4 steps) to 2.7 h (5 steps) on 16 vCPUs (AMD EPYC), summing to 7.6 h."]}}